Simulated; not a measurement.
{"formula": "CsV4Se8O24Cl", "space_group": "I4", "property": "spontaneous polarisation and its reversal", "method": {"name": "r²SCAN+U (U = 1 eV on V), by the Berry phase along a path from a relaxed non-polar structure, at 0 K", "program": "The DFT code, with our own scripts for that structure, the path, the branch and the barrier", "known_error": "In our tests on 22 ferroelectric phases, the polarisation at 0 K was typically 28% from the one measured at finite temperature and usually too high, by half or more in all five with barriers under 5 meV per atom. At worst it was 6.6 times the measured one in SrBi₂Ta₂O₉ and 3.5 times in Sn₂P₂S₆, or 1.9 and 2.3 times other published values, which we took up only after seeing those misses. No measurement tests the barrier or the field."}, "notes": ["The polarisation is the change from the reference, a non-polar structure halfway to the reversed crystal, on the one branch that the Berry phase follows over 6 points of a path from there to the crystal, which are interpolated and not relaxed. It is the charge that this route carries, and one that moves other atoms, or turns whole molecules, can give another size or the opposite sign.", "The shifts of the crystal's sites run from the reference to the crystal, and are measured from the mean of the O atoms.", "The reference is the top of the path. Another route could be easier.", "References were sought only in the crystal's primitive cell. An antipolar order that needs a larger cell wasn't tried, and could lie far lower, even below the crystal.", "The remaining notes are on the crystal's structure and ground state.", "r²SCAN+U can choose the wrong magnetic order, or give one to a crystal that really has none.", "A U can give moments to a compound with one d electron that really has none, as it does the metal SrVO₃, and VO₂, whose ions really pair."], "caution": "Some of these results are doubtful; see the notes after them.", "structure": {"cell": {"a": 12.937, "c": 7.086}, "sites": [["Cs", "2a", 0, 0, 0.0025], ["V", "8c", 0.2432, 0.2536, 0.7889], ["Se", "8c", 0.0329, 0.2305, 0.5068], ["Se", "8c", 0.0532, 0.6581, 0.008], ["Cl", "2a", 0, 0, 0.5019], ["O", "8c", 0.0395, 0.3763, 0.5098], ["O", "8c", 0.1021, 0.7207, 0.1954], ["O", "8c", 0.1044, 0.7212, 0.8224], ["O", "8c", 0.1065, 0.2055, 0.6959], ["O", "8c", 0.1092, 0.2078, 0.3196], ["O", "8c", 0.2101, 0.2742, 0.0094]], "relaxed_in": "r²SCAN+U (U = 1 eV on V)", "starting_structure": "a measured one from the Crystallography Open Database"}, "values": {"spontaneous_polarisation_μC_per_cm2": 20.8, "switching_barrier_upper_bound_meV_per_atom": 11.7, "polar_well_depth_upper_bound_meV_per_atom": null, "ideal_switching_field_upper_bound_MV_per_cm": null, "its_components_along_the_axes_μC_per_cm2": {"c": 20.8}, "quanta_between_branches_μC_per_cm2": {"c": 19.1}, "shifts_along_the_polarisation_Å": {"Cs": -0.04, "V": 0.21, "Se1": -0.01, "Se2": -0.01, "Cl": -0.05, "O1": 0.01, "O2": -0.03, "O3": 0.04, "O4": -0.05, "O5": 0.03, "O6": 0.0}, "reference_band_gap_eV": 1.16, "reference_energy_above_the_crystal_meV_per_atom": null, "reference_structure": {"space_group": "I4/m", "cell": {"a": 13.037, "c": 6.91}, "sites": [["Cs", "2a", 0, 0, 0], ["V", "8f", 0.25, 0.25, 0.25], ["Se", "8h", 0.0534, 0.3436, 0], ["Se", "8h", 0.269, 0.4677, 0], ["Cl", "2b", 0, 0, 0.5], ["O", "8h", 0.124, 0.4607, 0], ["O", "8h", 0.2163, 0.7292, 0], ["O", "16i", 0.1029, 0.2812, 0.1915], ["O", "16i", 0.1064, 0.7925, 0.3064]]}}, "ground_state": {"method": "r²SCAN+U", "program": "dft", "energy_above_hull_meV_per_atom": 0, "magnetic_order": "ferromagnetic", "kind_of_order_is_decided_in_this_method": false}, "notes_on_the_results": {"notes": ["Relaxed with its symmetry held, the reference came out 11.7 meV per atom above the crystal. It is given with its own axes, origin and order of sites.", "The ideal field, which is too unsure to be given as a value, came out as 9.4 MV/cm, from the path's steepest slope of the energy against the polarisation, with the whole crystal turning over at once. Real crystals switch at far lower fields, by moving the walls between domains, if they don't break down first.", "The path has a gap at every point that was calculated.", "With a U this crystal's electrons have several states, which weren't searched again in the reference. That could therefore lie lower, so its energy, the well's depth and the field aren't given as values. Where a reference slides back into the crystal, it is relaxed again from a symmetric filling of the orbitals, which can leave it tens of meV per atom too high.", "The remaining notes are on the crystal's structure and ground state.", "The magnetic order is undecided, since the lowest states are too close to rank with confidence.", "The gap depends on the order: in r²SCAN+U and on the same k-points, another state, with opposed spins and no net moment, has a gap that is 0.05 eV wider."]}, "run_times": {"this_property": ["r²SCAN+U relaxation, 2 runs (38 atoms, spin-polarised): 34 s (81 k-points, 2 steps) and 39 s (24 k-points, 9 steps) on 16 vCPUs (AMD EPYC).", "r²SCAN+U single point with band energies, 2 runs (38 atoms, 81 k-points, bands at 28 k-points, spin-polarised): 37 to 47 s each on 16 vCPUs (AMD EPYC).", "r²SCAN+U single point with Berry-phase polarisation, 6 runs (38 atoms, 4×4×4 k-mesh, spin-polarised): 34 to 98 s each on 16 vCPUs, summing to 4.8 min.", "Together these used 2.0 vCPU-hours."]}}